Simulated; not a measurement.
{"material": "amorphous SiO₂/largely crystalline HfO₂ with an oxide layer of 75% Ag and 25% Be", "family": "dipole layers between amorphous silica and largely crystalline hafnia", "design": {"dopant": "Be", "codopant": "Ag", "share": 75}, "added_cations_1e14_per_cm2": {"Ag": 5.44, "Be": 1.81}, "method": "Learned potentials made this structure. NEP89 quenched the two films, and PET-MAD relaxed them, and then, with every mass set to 25 u, melted the middle of the stack at 5000 K, held it at 3200 K for 4.5 ps, cooled it to 1400 K in 9 ps and then to 100 K, and relaxed it. r²SCAN at 500 eV (PAW, Γ point, dipole correction) then relaxed it for up to 12 steps, towards 0.12 eV/Å. Atoms tagged 0 stayed where the potentials put them, and those tagged 2 moved as one body. The undoped stacks' and crystalline oxides' values were calculated beforehand in the DFT code, with the same PAW files. A threshold shift is the vacuum step of a blank, which is the same stack with a layer of HfO₂, less this stack's.", "check_against_measurements": "This method missed its check: for six elements, differences between mean shifts were 0.32 V off, where 0.25 was allowed and predicting no change gives 0.44. That supports a large change's direction, and not its size. The other quantities are unchecked. No measured shift was compared for Ag. No measured shift was compared for Be.", "limits": "There is no silicon channel, gate metal or fixed charge, and the layer was put at the interface by hand. The potentials have no explicit long-range electrostatics. PET-MAD's energies favour large dipoles more than r²SCAN's do, so it probably exaggerates differences between layers. The slab's free faces can set its gap. The melt's height is fixed by an assumed volume for each oxide, which the added thickness mostly repeats.", "note": "This is one small glass. Its step scatters from glass to glass by 0.6 to 1.2 V, depending on the layer, so only the mean of many is a prediction. A state's shares are as the DFT code divides it among the atoms, and another division would give other shares.", "zero_of_the_shifts": "The blank only adds HfO₂ to HfO₂, which should shift nothing, yet its vacuum step lies 0.26 ± 0.05 V from that of the stack with no layer, for an unknown cause. So the zero of these shifts is unsure by about that much, and those from the blank were mostly more negative than the measured ones.", "threshold_shift_of_all_cells_V": {"mean": -0.872, "standard_error": 0.078, "cells": 122, "mean_from_the_stack_with_no_layer": -0.612}, "r2SCAN": {"vacuum_step_hafnia_less_silica_eV": -0.635, "slab_gap_eV": 1.801, "highest_filled_state_shares": {"Si": 0.01, "O": 0.42, "Hf": 0.02, "Ag": 0.55, "Be": 0.0}, "lowest_empty_state_shares": {"Si": 0.02, "O": 0.35, "Hf": 0.03, "Ag": 0.6, "Be": 0.01}, "threshold_shift_V": -1.387, "largest_force_left_eV_per_angstrom": 0.07, "dopants": {"Ag": {"effective_coordination_number": 2.67, "oxygen_bond_angstrom": 2.284, "share_of_its_oxygens_on_Si": 0.5, "share_of_its_oxygens_on_Hf": 0.5}, "Be": {"effective_coordination_number": 2.99, "oxygen_bond_angstrom": 1.523, "share_of_its_oxygens_on_Si": 0.8, "share_of_its_oxygens_on_Hf": 0.4}}, "Si_O_Si_bridges": 43, "oxygens_on_one_Si": 10, "O_O_bonds": 0}, "structure_from_the_learned_potentials": {"cell_angstrom": [10.5, 10.5, 28.0], "elements": "Si O Si O Si O Si Si O O O Si O Si O O O Si O O O O Si O Si O O O O Si O O O O O O Si Si Si Si Si O O O O O Si O O O O O O O O O Si O O O Si Si O O O Si O Si O O Si Si O O Hf Hf O O Hf O Hf O O O O Hf Hf O Hf O Hf O O Hf O O O O O Hf O Hf O O O O Hf O O O O Hf O O Hf O O Hf Hf O O Hf O Hf Hf O Hf O O O Hf O O O Hf O O O O O O Hf Hf O O O Ag O Ag Ag Ag O Be Be O Ag Ag", "tags": "0101000011111101111111011001100100101110100001111000001000010100110100101212211221211221122211122111212111112212111122111222121212212212221212221111111111111", "positions_angstrom": [[3.743, 9.258, 7.171], [5.42, 4.11, 10.412], [0.996, 9.025, 6.33], [4.019, 1.979, 11.062], [5.669, 6.847, 7.338], [3.729, 0.395, 7.385], [1.188, 6.043, 6.011], [9.689, 3.949, 5.779], [2.059, 6.655, 9.791], [1.428, 7.343, 16.952], [8.984, 0.319, 14.556], [8.748, 1.501, 9.199], [0.929, 6.816, 12.606], [1.878, 5.093, 10.296], [6.398, 7.084, 8.763], [9.715, 4.642, 12.096], [9.522, 8.174, 12.33], [6.38, 4.733, 11.517], [0.405, 4.634, 9.753], [9.261, 0.453, 10.315], [5.635, 5.42, 12.744], [7.316, 3.552, 12.146], [3.985, 4.706, 6.132], [8.754, 2.948, 10.013], [0.018, 10.47, 14.296], [5.349, 4.508, 5.206], [6.988, 3.467, 7.04], [9.315, 2.05, 12.41], [6.333, 1.247, 14.81], [10.188, 5.199, 8.445], [9.614, 4.097, 7.406], [6.77, 7.886, 12.621], [8.946, 6.193, 8.729], [3.477, 3.138, 6.37], [2.095, 8.996, 12.642], [4.702, 2.614, 8.452], [9.206, 0.524, 11.922], [0.552, 5.253, 12.85], [4.244, 3.123, 9.925], [4.295, 1.884, 7.068], [8.853, 3.374, 11.61], [2.595, 9.152, 6.022], [4.532, 5.652, 7.382], [8.241, 4.316, 5.074], [0.747, 9.041, 7.941], [2.957, 4.082, 9.668], [1.597, 8.673, 16.017], [8.035, 8.216, 10.283], [4.411, 10.248, 17.216], [8.18, 1.117, 6.036], [0.695, 7.567, 5.663], [9.844, 1.242, 8.045], [0.072, 10.287, 5.842], [0.232, 5.026, 5.193], [0.896, 8.734, 10.461], [2.716, 5.594, 5.607], [6.854, 4.629, 5.888], [5.634, 1.477, 6.255], [7.288, 1.22, 8.446], [7.854, 10.155, 12.195], [9.772, 1.103, 6.394], [8.02, 8.54, 11.871], [5.046, 8.304, 6.835], [3.22, 8.6, 8.564], [7.409, 5.722, 10.766], [7.727, 6.792, 9.603], [6.85, 6.189, 6.398], [1.703, 8.198, 9.145], [0.929, 5.877, 7.622], [10.278, 2.436, 5.595], [0.662, 8.34, 12.057], [7.044, 1.832, 6.95], [4.415, 4.626, 19.166], [3.076, 3.193, 20.913], [4.256, 6.594, 15.343], [1.827, 6.685, 22.5], [5.93, 4.94, 22.924], [1.066, 1.121, 14.732], [3.172, 10.321, 18.751], [0.68, 4.936, 22.926], [1.828, 3.187, 22.5], [2.858, 2.647, 16.854], [8.325, 3.187, 20.914], [4.245, 7.371, 13.39], [6.79, 7.134, 18.278], [9.739, 8.435, 21.396], [7.077, 3.188, 22.5], [2.707, 5.363, 15.476], [2.942, 3.227, 18.812], [0.683, 8.436, 22.92], [4.49, 8.439, 21.395], [5.604, 10.189, 21.11], [1.739, 9.991, 16.988], [5.772, 5.426, 17.914], [1.681, 8.809, 19.159], [0.682, 1.438, 22.923], [8.324, 6.69, 20.913], [9.878, 0.467, 17.012], [9.558, 1.407, 19.342], [8.73, 6.545, 18.652], [3.123, 4.941, 22.872], [0.817, 5.249, 16.424], [0.353, 6.684, 21.11], [5.7, 8.027, 15.673], [9.599, 6.125, 16.946], [1.956, 5.103, 18.322], [5.679, 8.732, 17.488], [9.545, 8.404, 19.164], [0.355, 3.188, 21.11], [3.074, 10.187, 20.912], [2.907, 8.347, 15.131], [9.74, 4.936, 21.397], [7.462, 4.685, 18.552], [9.8, 4.941, 19.342], [7.902, 0.784, 16.186], [7.259, 9.879, 17.336], [8.374, 1.441, 22.871], [1.826, 10.186, 22.497], [1.087, 1.644, 16.657], [1.581, 1.254, 18.717], [4.159, 6.865, 17.442], [9.74, 1.438, 21.396], [5.932, 1.438, 22.925], [7.076, 6.688, 22.499], [8.93, 3.214, 18.601], [3.124, 8.438, 22.87], [10.498, 10.134, 18.744], [3.124, 1.439, 22.865], [4.139, 1.586, 19.272], [8.371, 4.939, 22.868], [4.49, 4.939, 21.397], [4.28, 8.536, 19.251], [8.375, 8.438, 22.872], [8.324, 10.189, 20.914], [2.614, 7.044, 18.775], [5.604, 3.188, 21.111], [3.075, 6.688, 20.913], [5.933, 8.44, 22.923], [0.427, 4.889, 14.406], [0.351, 10.187, 21.11], [5.586, 5.147, 15.98], [4.492, 1.438, 21.394], [7.078, 10.188, 22.501], [5.603, 6.69, 21.109], [0.058, 10.363, 12.61], [7.84, 2.497, 17.11], [3.332, 3.71, 14.075], [1.821, 4.677, 11.907], [6.115, 9.612, 14.147], [2.89, 0.296, 11.732], [6.29, 3.557, 14.672], [0.403, 9.022, 14.96], [5.583, 6.956, 12.801], [3.043, 8.274, 13.577], [0.087, 3.348, 17.123], [5.222, 1.641, 12.883], [4.475, 1.67, 15.824]]}, "structure_after_r2SCAN": {"cell_angstrom": [10.5, 10.5, 28.0], "elements": "Si O Si O Si O Si Si O O O Si O Si O O O Si O O O O Si O Si O O O O Si O O O O O O Si Si Si Si Si O O O O O Si O O O O O O O O O Si O O O Si Si O O O Si O Si O O Si Si O O Hf Hf O O Hf O Hf O O O O Hf Hf O Hf O Hf O O Hf O O O O O Hf O Hf O O O O Hf O O O O Hf O O Hf O O Hf Hf O O Hf O Hf Hf O Hf O O O Hf O O O Hf O O O O O O Hf Hf O O O Ag O Ag Ag Ag O Be Be O Ag Ag", "tags": "0101000011111101111111011001100100101110100001111000001000010100110100101212211221211221122211122111212111112212111122111222121212212212221212221111111111111", "positions_angstrom": [[3.743, 9.258, 7.171], [5.513, 4.212, 10.244], [0.996, 9.025, 6.33], [4.101, 2.153, 11.108], [5.669, 6.847, 7.338], [3.729, 0.395, 7.385], [1.188, 6.043, 6.011], [9.689, 3.949, 5.779], [2.025, 6.691, 9.776], [1.627, 7.982, 16.923], [8.995, 0.636, 14.547], [8.74, 1.584, 9.197], [0.925, 6.896, 12.522], [1.882, 5.13, 10.283], [6.398, 7.084, 8.763], [9.726, 4.741, 12.116], [9.61, 8.433, 12.327], [6.321, 4.92, 11.418], [0.42, 4.627, 9.742], [9.282, 0.594, 10.337], [5.387, 5.685, 12.462], [7.243, 3.814, 12.178], [3.985, 4.706, 6.132], [8.676, 3.057, 9.997], [0.054, 10.905, 14.265], [5.349, 4.508, 5.206], [6.988, 3.467, 7.04], [9.118, 2.223, 12.419], [6.449, 1.802, 14.797], [10.188, 5.199, 8.445], [9.614, 4.097, 7.406], [6.891, 7.929, 12.551], [8.946, 6.193, 8.729], [3.477, 3.138, 6.37], [2.06, 9.169, 12.597], [4.702, 2.614, 8.452], [9.184, 0.7, 11.94], [0.587, 5.34, 12.846], [4.292, 3.217, 9.9], [4.295, 1.884, 7.068], [8.763, 3.547, 11.597], [2.595, 9.152, 6.022], [4.532, 5.652, 7.382], [8.241, 4.316, 5.074], [0.747, 9.041, 7.941], [2.992, 4.16, 9.65], [1.774, 9.292, 15.972], [8.129, 8.308, 10.226], [4.561, 10.896, 17.138], [8.18, 1.117, 6.036], [0.695, 7.567, 5.663], [9.844, 1.242, 8.045], [0.072, 10.287, 5.842], [0.232, 5.026, 5.193], [0.919, 8.812, 10.423], [2.716, 5.594, 5.607], [6.854, 4.629, 5.888], [5.634, 1.477, 6.255], [7.288, 1.22, 8.446], [7.854, 10.265, 12.159], [9.772, 1.103, 6.394], [8.094, 8.656, 11.822], [5.046, 8.304, 6.835], [3.22, 8.6, 8.564], [7.462, 5.846, 10.768], [7.762, 6.879, 9.58], [6.85, 6.189, 6.398], [1.703, 8.225, 9.135], [0.929, 5.877, 7.622], [10.278, 2.436, 5.595], [0.722, 8.413, 12.004], [7.044, 1.832, 6.95], [4.568, 5.277, 19.083], [3.237, 3.873, 20.822], [4.416, 7.237, 15.342], [1.988, 7.364, 22.408], [6.091, 5.619, 22.832], [1.048, 1.631, 14.633], [3.327, 10.997, 18.663], [0.841, 5.615, 22.835], [1.988, 3.867, 22.408], [2.97, 3.336, 16.735], [8.486, 3.866, 20.823], [4.36, 7.828, 13.331], [6.964, 7.791, 18.189], [9.9, 9.115, 21.304], [7.238, 3.867, 22.409], [2.802, 6.082, 15.364], [3.062, 3.877, 18.733], [0.844, 9.115, 22.829], [4.65, 9.119, 21.304], [5.765, 10.868, 21.019], [1.913, 10.653, 16.878], [5.94, 6.085, 17.873], [1.845, 9.49, 19.081], [0.843, 2.117, 22.831], [8.485, 7.37, 20.822], [10.025, 1.11, 16.93], [9.722, 2.087, 19.252], [8.906, 7.214, 18.541], [3.284, 5.62, 22.78], [0.989, 5.839, 16.377], [0.514, 7.363, 21.019], [5.846, 8.699, 15.626], [9.786, 6.774, 16.83], [2.111, 5.752, 18.245], [5.831, 9.397, 17.449], [9.718, 9.058, 19.063], [0.516, 3.867, 21.018], [3.235, 10.866, 20.821], [3.08, 8.996, 15.06], [9.901, 5.615, 21.305], [7.635, 5.345, 18.448], [9.962, 5.616, 19.246], [8.038, 1.385, 16.147], [7.395, 10.566, 17.374], [8.535, 2.12, 22.78], [1.987, 10.865, 22.406], [1.228, 2.27, 16.514], [1.735, 1.915, 18.593], [4.33, 7.512, 17.406], [9.901, 2.118, 21.305], [6.093, 2.117, 22.834], [7.237, 7.368, 22.407], [9.099, 3.879, 18.501], [3.285, 9.117, 22.779], [10.64, 10.812, 18.675], [3.285, 2.119, 22.774], [4.285, 2.267, 19.171], [8.532, 5.618, 22.777], [4.65, 5.618, 21.305], [4.442, 9.207, 19.169], [8.536, 9.118, 22.78], [8.485, 10.869, 20.823], [2.765, 7.715, 18.718], [5.764, 3.868, 21.02], [3.236, 7.368, 20.822], [6.094, 9.12, 22.831], [0.566, 5.071, 14.42], [0.512, 10.866, 21.019], [5.737, 5.789, 15.929], [4.653, 2.117, 21.303], [7.239, 10.868, 22.41], [5.764, 7.369, 21.017], [0.087, 10.721, 12.612], [8.042, 3.162, 16.968], [3.686, 4.485, 13.925], [1.842, 4.749, 11.895], [6.342, 10.055, 13.992], [2.846, 0.539, 11.764], [6.567, 4.105, 14.834], [0.523, 9.509, 14.966], [5.563, 7.214, 12.648], [3.142, 8.708, 13.537], [0.262, 3.97, 17.112], [5.252, 2.052, 12.962], [4.596, 2.34, 15.774]]}, "run_times": ["melt and quench of 2 cells with the learned potential PET-MAD, 64 runs (157 atoms): 2,013 to 5,368 s each on 4 vCPUs (AMD EPYC, Intel Xeon).", "r²SCAN relaxation, 124 runs (157 atoms): 107 to 749 s each on 16 vCPUs (AMD EPYC, Intel Xeon).", "HSE06 single point, 4 runs (157 atoms): 592 to 692 s each on 16 vCPUs (AMD EPYC)."]}